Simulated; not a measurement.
{"formula": "C15H14BrN", "space_group": "Cc", "property": "refractive index and optical absorption", "method": {"name": "r²SCAN+rVV10 by independent particles, moved to HSE06's gap, without excitons, local fields, phonons or spin–orbit coupling", "program": "dft", "known_error": "In our tests on three crystals of molecules or rare-gas atoms the refractive index was 6 to 9% too high, partly because their relaxed cells are denser than the measured ones."}, "notes": ["Local fields, which are strong in a molecule or a molecular ion, would lower the index most along its bonds, and can halve the birefringence.", "The onsets rest on HSE06's gap, which is too narrow in such crystals, and leave out excitons, which lower a real edge and so take back much of that error, or reverse it. In our two tests, that gap lay 0.3 and 0.4 eV above the measured edge of absorption.", "Coordinates of k are in the reciprocal axes of the conventional cell.", "The remaining notes are on the crystal's structure and ground state.", "In a crystal of molecules, the gap in r²SCAN+rVV10 was typically 35 to 45% narrower than by G₀W₀ in our tests."], "structure": {"cell": {"a": 7.201, "b": 15.108, "c": 11.452, "beta": 97.48}, "sites": [["C", "4a", 0, 0.0094, 0], ["C", "4a", 0.0033, 0.0823, 0.5129], ["C", "4a", 0.0432, 0.4497, 0.9098], ["C", "4a", 0.0508, 0.3616, 0.876], ["C", "4a", 0.0751, 0.141, 0.4235], ["C", "4a", 0.3606, 0.4723, 0.677], ["C", "4a", 0.3661, 0.4368, 0.1936], ["C", "4a", 0.3846, 0.0144, 0.215], ["C", "4a", 0.3928, 0.1024, 0.1828], ["C", "4a", 0.4248, 0.3357, 0.5643], ["C", "4a", 0.4288, 0.4342, 0.5803], ["C", "4a", 0.4378, 0.3809, 0.1129], ["C", "4a", 0.461, 0.0104, 0.828], ["C", "4a", 0.4769, 0.1654, 0.2624], ["C", "4a", 0.4882, 0.2583, 0.2308], ["H", "4a", 0.053, 0.1953, 0.1081], ["H", "4a", 0.0479, 0.1976, 0.8022], ["H", "4a", 0.0539, 0.0376, 0.9238], ["H", "4a", 0.1021, 0.4706, 0.9973], ["H", "4a", 0.1166, 0.3134, 0.9387], ["H", "4a", 0.1324, 0.1023, 0.3564], ["H", "4a", 0.1828, 0.1863, 0.4639], ["H", "4a", 0.3069, 0.3065, 0.6017], ["H", "4a", 0.3006, 0.4307, 0.7395], ["H", "4a", 0.3073, 0.4078, 0.2672], ["H", "4a", 0.3192, 0.0343, 0.6534], ["H", "4a", 0.3354, 0.1231, 0.0951], ["H", "4a", 0.4115, 0.3177, 0.4713], ["H", "4a", 0.4614, 0.318, 0.8796], ["N", "4a", 0.4358, 0.2888, 0.1273], ["Br", "4a", 0.4578, 0.1321, 0.87]], "relaxed_in": "r²SCAN+rVV10", "starting_structure": "a measured one from the Crystallography Open Database"}, "values": {"refractive_index_at_long_wavelengths": 1.85, "electronic_permittivity": 3.44, "refractive_index_at_589_nm": 1.95, "refractive_index_at_589_nm_by_polarisation": {"at 4° from a": 1.61, "nearly perpendicular to the ab plane": 1.91, "along b": 2.26}, "birefringence_at_long_wavelengths": 0.506, "birefringence_at_589_nm": 0.646, "abbe_number": 10, "onset_of_direct_absorption_at_1_per_μm_eV": 3.44, "onset_above_band_gap_eV": 0.04, "onset_of_direct_absorption_at_10_per_μm_eV": 3.47, "direct_absorption_at_589_nm_per_μm": 0, "efficiency_of_an_ideal_solar_cell_0.5_μm_thick_by_direct_absorption_percent": 1.2}, "ground_state": {"method": "r²SCAN+rVV10", "program": "dft", "energy_above_hull_meV_per_atom": 206, "magnetic_order": "none"}, "notes_on_the_results": {"notes": ["Every transition is moved up by 0.75 eV, which makes the least direct gap 3.44 eV, as in HSE06. The band gap in HSE06 is 3.40 eV, and without phonons nothing is absorbed between the two.", "The transition across r²SCAN+rVV10's least direct gap, at the zone-boundary point k = (0, 1, 0), is weak: its Kane energy 2|p|²/m is 0.88 eV, as a mean over polarisations. The first transition at that point whose mean Kane energy is 1 eV or more lies 0.13 eV higher. But absorption is strong just above that gap, so the transition across the least direct gap doesn't describe the edge.", "Some polarisation reaches 1 per μm at 3.44 eV, and at 3.54 eV all of them do, a spread of 0.10 eV. The first polarisation lies along b and the last along a, 90° apart.", "Up to 10 eV, the mean ε₂, smoothed by 0.1 eV, has 7 peaks, of which the lowest in energy and the most prominent are 6.2 at 3.6 eV, 3.3 at 4.4 eV, 2.3 at 5.2 eV and 4.3 at 6.1 eV.", "The remaining notes are on the crystal's structure and ground state.", "Its volume ends 8% smaller than in the measured structure from which it began. The calculation leaves out thermal and zero-point expansion."]}, "run_times": {"this_property": ["HSE06 single point with band energies (62 atoms, 24 k-points, bands at 3 k-points): 82 s on 32 vCPUs (Intel Xeon).", "r²SCAN+rVV10 single point with independent-particle optics (62 atoms, 30 k-points, 236 bands, k·p interpolation between the k-points): 36 s on 16 vCPUs (AMD EPYC).", "r²SCAN+rVV10 single point with independent-particle optics (62 atoms, 30 k-points, 1 k-point for the optics, 87 empty bands): 57 s on 16 vCPUs (Intel Xeon).", "Together these used 69 vCPU-minutes."]}}